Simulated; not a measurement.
{"formula": "CaNiZn4", "space_group": "Pmma", "property": "relaxed structure and formation energy", "method": {"name": "r²SCAN", "program": "dft", "known_error": "On alloys and other crystals with few anions or none in our tests, it missed measured formation enthalpies by 0.05 eV per atom and volumes by 1.5% on average. Its competing phases and elements may have used any of our builds. Put on one zero, their energies agreed within 0.13 meV per atom in nine of ten, but about one magnetic run in fifty ended in another state."}, "notes": ["A learned potential took the relaxation's first steps, and DFT finished it. No distortion of lower symmetry was looked for, except any that an order of spins or orbitals brings, so the crystal may be unstable against one.", "The hull is built from a list of measured and predicted phases of these elements, in the same method. Most of those were relaxed by a learned potential and then loosely by DFT, which in a few left the potential's cell as it was.", "In our tests the cohesive energies of 22 transition metals missed by 0.4 eV per atom on average, and a compound carries its elements' errors in proportion.", "The states at the Fermi level are averaged over about 0.1 eV.", "A label such as Zn1 counts that element's sites, in the structure's order.", "The formation energy is relative to fcc Ca, ferromagnetic fcc Ni and hcp Zn.", "Our list of phases has no other structure of this formula, so none was compared."], "structure": {"cell": {"a": 7.517, "b": 3.915, "c": 6.799}, "sites": [["Ca", "2e", 0.25, 0, 0.392], ["Ni", "2e", 0.25, 0, 0.7984], ["Zn", "2a", 0, 0, 0], ["Zn", "2f", 0.25, 0.5, 0.0391], ["Zn", "4j", 0.0633, 0.5, 0.7018]], "relaxed_in": "r²SCAN", "before_relaxation": {"source": "a calculated one from the Alexandria database", "space_group": "Pmma", "cell": {"a": 7.902, "b": 3.879, "c": 6.788}, "sites": [["Ca", "2e", 0.25, 0, 0.3944], ["Ni", "2e", 0.25, 0, 0.8029], ["Zn", "2a", 0, 0, 0], ["Zn", "2f", 0.25, 0.5, 0.0425], ["Zn", "4j", 0.0594, 0.5, 0.6991]]}}, "values": {"formation_energy_eV_per_atom": -0.229, "energy_above_hull_meV_per_atom": 68, "cohesive_energy_eV_per_atom": 2.33, "band_gap_eV": 0.0, "states_at_fermi_level_per_eV_per_atom": 0.45, "unenhanced_sommerfeld_coefficient_mJ_per_K2_per_mol_of_atoms": 1.06, "density_g_per_cm3": 5.98, "volume_Å3_per_atom": 16.68, "magnetic_order": "none", "dimensions_of_bonding": 3, "is_polar": false, "nearest_neighbours_Å": {"Ni–Zn": 2.33, "Ca–Ni": 2.76}, "neighbours": {"Ca": "1 Ni at 2.76 Å and 12 Zn at 3.10 to 3.26 Å", "Ni": "8 Zn (2 at 2.33, 4 at 2.50 and 2 at 2.55 Å) and 1 Ca at 2.76 Å", "Zn1": "2 Ni at 2.33 Å (180° apart), 8 Zn (4 at 2.73 and 4 at 2.86 Å) and 2 Ca at 3.26 Å [cuboctahedron]", "Zn2": "2 Ni at 2.55 Å, 8 Zn (2 at 2.69, 4 at 2.73 and 2 at 2.94 Å) and 2 Ca at 3.10 Å [distorted cuboctahedron]", "Zn3": "2 Ni at 2.50 Å, 6 Zn at 2.69 to 2.94 Å and 4 Ca (2 at 3.13 and 2 at 3.20 Å)"}, "shortest_distances_of_other_pairs_Å": {"Ca–Ca": 3.92, "Ni–Ni": 3.92}, "lowest_mixture_of_other_formulas": [{"formula": "Ca2Ni3Zn14", "space_group": "R-3m", "share_of_atoms": 0.559, "formation_energy_eV_per_atom": -0.284, "structure_is_from": "our own calculations"}, {"formula": "CaNi2Zn3", "space_group": "P6/mmm", "share_of_atoms": 0.235, "formation_energy_eV_per_atom": -0.31, "structure_is_from": "the Materials Project"}, {"formula": "CaZn2", "space_group": "Imma", "share_of_atoms": 0.206, "formation_energy_eV_per_atom": -0.318, "structure_is_from": "the Materials Project"}], "energy_above_that_mixture_meV_per_atom": 68}, "notes_on_the_results": {"notes": ["No lower state came from starting with parallel or opposed spins."]}, "run_times": {"relaxation_and_ground_state": ["The learned potential PET-OMat, first guess at the structure, which DFT may not use (12 atoms): 9 s on 4 vCPUs (AMD EPYC).", "r²SCAN single point, 7 runs (12 atoms): from 14 s (168 k-points, light settings) to 54 s (168 k-points, spin-polarised, light settings) on 4 vCPUs (Intel Xeon), summing to 3.2 min.", "r²SCAN single point, 5 runs: from 12 s (12 atoms, 450 k-points) to 26 s (24 atoms, 84 k-points, spin-polarised, light settings) on 16 vCPUs (Intel Xeon), summing to 1.7 min.", "r²SCAN relaxation, 2 runs (12 atoms): 20 s (200 k-points, 6 steps) and 29 s (450 k-points, 5 steps) on 16 vCPUs (Intel Xeon).", "r²SCAN single point with band energies (12 atoms, 224 k-points, bands at 204 k-points): 12 s on 16 vCPUs (Intel Xeon).", "Together these used 57 vCPU-minutes."]}}